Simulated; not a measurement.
{"material": "amorphous As₃₀Se₃₉S₃₁", "family": "infrared chalcogenide glasses", "design": {"base": "S", "second": "Se", "second_percent": 39, "third": "As", "third_percent": 30, "fourth": null, "fourth_percent": 0}, "nominal_atomic_percent": {"As": 30.0, "S": 31.0, "Se": 39.0}, "method": "One cell of this glass, which learned potentials quenched from the melt and DFT then relaxed. One cell's values scatter about the glass's. The melts were cooled under a load, which was chosen to bring six trial glasses near their measured densities. So fast a quench leaves more disorder than a real glass has, and the composition may really crystallise or unmix. VASP then calculated the cells in r²SCAN+rVV10 at one k-point, without spin. A cell counts as relaxed if no force is over 0.15 eV/Å. A learned potential proposes how the ions follow a strain or a field, and directions in which it slides are pinned. That can leave one cell's modulus a fifth too high. The moduli are Voigt's averages, an upper bound. Neighbours are counted within 0.4 Å of the sum of their covalent radii but not across four-membered rings, and their means are over the atoms. The mean bond length averages each kind of bond's median. The formation energy is from the elements' crystals and molecules, whose runs had their own cutoff and k-meshes, with no correction. The electrons' responses are plain r²SCAN's. The spectrum is of independent electrons on a finer mesh, with the empty bands raised by HSE06's shift. Tauc's line is fitted where α is 100,000 to 400,000 per cm. The index is at 1550 nm, from that spectrum alone. The index leaves out the defects' absorption, below the Tauc gap or under 0.25 eV in r²SCAN. A nearly gapless cell's index can be a fifth from the others'.", "check_against_measurements": {"summary": "Against measurements on chalcogenide films and glasses, this method's mean error, and its root-mean-square error in a change, were: density 3% low and 4% (32 cases, and 1 with no value); Young's modulus 14% low and 20% (32 cases); index 7% high and 11% (18 cases); dielectric constant κ 4% high and 24% (8 cases, and 2 with no value); Tauc gap 22% low and 29% (27 cases). Over amorphous materials of all sorts, they were 1% high and 2% for 50 bond lengths, and 1% high and 13% for 53 coordination numbers. Between like materials the Tauc gap did no better than predicting no change. There were too few cases to judge dielectric constant κ. No formation energy or thermal conductivity was compared.", "properties": {"density": {"bar": "met", "least_change_taken_as_resolved": "10%"}, "Young's modulus": {"bar": "missed, with an error in a change of 20%, against a bar of 13% and 44% for predicting no change", "least_change_taken_as_resolved": "22%"}, "refractive index": {"bar": "missed, with an error in a change of 11%, against a bar of 3.5% and 22% for predicting no change", "least_change_taken_as_resolved": "13%"}, "mean bond length": {"bar": "missed, with an error in a change of 2.7% among films, against a bar of 2% and 22% for predicting no change", "least_change_taken_as_resolved": "4%"}, "mean coordination number": {"bar": "missed, with an error in a change of 13% (15% among films), against a bar of 10% and 69% for predicting no change", "least_change_taken_as_resolved": "17%"}}, "failed": {"Tauc gap, between like materials": "an error in a change of 29%, against a bar of 9% and 24% for predicting no change"}}, "atoms_in_the_cell": {"As": 30, "S": 31, "Se": 39}, "density_g_per_cm3": 3.696, "youngs_modulus_gpa": 13.34, "mean_coordination": 2.28, "mean_bond_length_angstrom": 2.333, "formation_energy_ev_per_atom": -0.009, "bulk_modulus_gpa": 11.436, "shear_modulus_gpa": 5.109, "failures": [], "structure_from_the_learned_potential": {"cubic_cell_side_angstrom": 14.093, "positions_angstrom": {"As": [[6.994, 12.061, 0.204], [11.14, 9.869, 11.279], [12.094, 12.061, 5.534], [12.148, 1.539, 2.817], [7.861, 13.691, 2.877], [14.05, 6.344, 0.059], [4.024, 11.312, 2.27], [5.156, 0.968, 6.382], [10.006, 2.818, 4.78], [10.903, 13.391, 10.445], [1.77, 0.657, 2.49], [3.796, 4.054, 6.971], [9.076, 6.912, 11.945], [12.196, 8.208, 8.658], [6.628, 4.627, 10.054], [6.224, 6.646, 7.216], [12.297, 4.797, 3.17], [6.36, 1.622, 12.302], [0.289, 12.231, 10.652], [9.207, 3.706, 12.243], [1.015, 0.15, 5.59], [13.074, 6.952, 5.604], [5.629, 3.598, 1.757], [13.454, 9.975, 3.23], [1.768, 2.149, 9.048], [7.748, 6.585, 1.186], [3.022, 10.58, 9.619], [10.912, 4.917, 9.152], [6.517, 12.694, 10.232], [0.88, 2.117, 12.17]], "S": [[11.229, 6.995, 7.045], [9.2, 12.701, 7.376], [7.703, 4.34, 1.4], [10.2, 5.442, 13.299], [12.839, 0.128, 5.74], [4.176, 6.17, 6.331], [1.246, 5.686, 12.388], [13.373, 12.183, 12.694], [10.185, 8.973, 9.439], [5.179, 12.672, 8.572], [8.451, 0.657, 12.392], [1.637, 6.419, 1.579], [8.986, 9.439, 6.557], [1.592, 4.167, 6.543], [13.249, 2.989, 4.19], [1.428, 12.933, 3.783], [2.832, 2.241, 11.034], [4.805, 13.646, 4.623], [10.415, 4.991, 4.434], [12.162, 11.874, 3.278], [0.655, 7.709, 6.696], [7.387, 1.336, 6.171], [12.454, 12.071, 9.42], [6.272, 13.928, 1.282], [9.426, 1.931, 13.674], [5.585, 10.371, 0.937], [0.003, 4.221, 11.676], [6.269, 10.558, 11.124], [4.506, 4.37, 14.02], [9.88, 12.819, 5.464], [6.95, 4.585, 7.796]], "Se": [[2.128, 11.483, 0.754], [2.74, 3.165, 0.361], [12.233, 3.536, 7.665], [7.594, 2.973, 4.662], [7.688, 6.548, 5.297], [6.537, 12.343, 4.445], [0.904, 9.901, 10.675], [5.002, 5.306, 3.304], [9.882, 8.817, 13.101], [6.268, 2.26, 9.94], [5.135, 13.694, 12.051], [11.491, 3.381, 1.377], [13.995, 8.735, 13.758], [5.59, 7.202, 2.066], [12.479, 6.384, 10.246], [9.59, 11.674, 11.474], [1.52, 4.316, 2.119], [12.161, 13.99, 12.489], [12.348, 8.931, 1.34], [1.382, 10.455, 6.521], [13.84, 0.83, 1.245], [1.795, 12.743, 7.277], [4.193, 2.697, 4.98], [6.916, 6.843, 13.029], [1.021, 4.461, 8.68], [7.795, 8.805, 4.773], [10.17, 2.491, 7.189], [10.935, 3.041, 10.746], [8.875, 11.821, 1.791], [4.29, 5.204, 10.347], [3.7, 8.428, 8.814], [7.736, 10.991, 7.468], [13.886, 1.313, 10.157], [3.214, 9.292, 3.379], [2.729, 13.724, 0.497], [4.52, 7.469, 10.842], [11.874, 8.868, 4.636], [4.17, 10.527, 11.759], [3.497, 9.908, 5.608]]}}, "structure_relaxed_by_dft": {"cubic_cell_side_angstrom": 14.162, "positions_angstrom": {"As": [[7.278, 12.114, 0.113], [10.995, 9.82, 11.273], [12.317, 11.978, 5.563], [11.951, 1.406, 2.702], [8.167, 13.855, 2.741], [0.012, 6.452, 0.024], [4.297, 11.62, 2.127], [5.206, 0.941, 6.27], [9.988, 2.864, 4.75], [11.028, 13.357, 10.292], [1.475, 0.882, 2.391], [3.767, 4.088, 7.021], [8.87, 6.975, 12.065], [12.132, 8.118, 8.759], [6.545, 4.579, 10.04], [6.204, 6.689, 7.269], [12.328, 4.698, 3.042], [6.274, 1.564, 12.23], [0.155, 11.776, 10.919], [9.338, 3.757, 12.18], [0.974, 0.398, 5.53], [13.116, 6.909, 5.873], [5.67, 3.679, 1.798], [13.529, 9.623, 3.301], [2.035, 2.174, 9.324], [7.718, 6.714, 1.328], [3.157, 10.798, 9.746], [11.127, 4.702, 9.306], [6.42, 12.558, 10.314], [0.848, 2.168, 12.368]], "S": [[11.174, 6.863, 7.15], [9.437, 12.89, 7.187], [7.758, 4.482, 1.545], [10.183, 5.546, 13.289], [12.897, 0.037, 5.657], [4.104, 6.221, 6.416], [1.305, 5.714, 12.456], [13.061, 11.955, 12.823], [10.018, 8.694, 9.575], [4.829, 12.182, 8.804], [8.428, 0.78, 12.185], [1.69, 6.589, 1.579], [9.004, 9.51, 6.672], [1.533, 4.118, 6.683], [13.167, 2.812, 4.039], [1.661, 13.287, 3.802], [2.87, 2.498, 11.397], [5.048, 13.823, 4.37], [10.521, 5.026, 4.415], [12.622, 11.731, 3.354], [0.222, 8.002, 7.232], [7.373, 1.566, 6.3], [12.548, 11.963, 9.401], [6.557, 14.004, 1.129], [9.227, 1.986, 13.64], [5.778, 10.485, 0.853], [14.116, 4.303, 11.846], [6.365, 10.495, 11.263], [4.552, 4.487, 14.127], [10.088, 12.632, 5.301], [6.872, 4.595, 7.776]], "Se": [[2.37, 11.859, 0.636], [2.794, 3.297, 0.453], [12.37, 3.38, 7.676], [7.562, 3.15, 4.744], [7.695, 6.648, 5.368], [6.828, 12.576, 4.367], [0.632, 9.499, 10.836], [4.997, 5.344, 3.403], [9.711, 8.923, 13.153], [5.989, 2.22, 9.906], [5.093, 13.638, 12.075], [11.424, 3.341, 1.281], [13.937, 8.846, 13.793], [5.533, 7.288, 2.238], [12.693, 6.301, 10.257], [9.575, 11.749, 11.337], [1.567, 4.509, 2.183], [12.209, 13.92, 12.396], [12.313, 8.853, 1.369], [1.83, 10.949, 6.578], [13.609, 0.423, 1.231], [2.018, 13.216, 7.221], [4.146, 2.706, 5.024], [6.775, 6.891, 13.276], [1.012, 4.375, 8.833], [7.717, 8.919, 4.884], [10.267, 2.445, 7.155], [11.266, 2.951, 11.005], [9.159, 11.939, 1.698], [4.265, 5.334, 10.362], [3.656, 8.631, 8.781], [7.969, 11.162, 7.574], [0.085, 1.125, 10.311], [3.334, 9.739, 3.367], [2.796, 14.161, 0.552], [4.566, 7.613, 10.759], [11.838, 8.66, 4.669], [4.265, 10.508, 11.914], [3.868, 10.251, 5.576]]}}, "run_times": ["melt and quench on a learned NEP in LAMMPS, and an anneal on PET-MAD-S 1.6, 6 runs (100 atoms): 839 to 1,032 s each on 4 vCPUs (AMD EPYC, Intel Xeon).", "r²SCAN+rVV10 relaxation in VASP, 6 runs (100 atoms): 621 to 4,978 s each on 16 vCPUs (AMD EPYC).", "r²SCAN response to a field in VASP, 2 runs (100 atoms): 971 to 1,330 s each on 16 vCPUs (Intel Xeon).", "r²SCAN+rVV10 force constants in VASP, 2 runs (100 atoms): 490 to 844 s each on 16 vCPUs (AMD EPYC).", "r²SCAN+rVV10 elastic constants in VASP, 6 runs (100 atoms): 1,010 to 1,518 s each on 16 vCPUs (AMD EPYC, Intel Xeon).", "HSE06 levels in VASP, 4 runs (100 atoms): 166 to 1,661 s each on 16 vCPUs (AMD EPYC, Intel Xeon).", "r²SCAN optical spectrum in VASP, 4 runs (100 atoms): 627 to 1,288 s each on 16 vCPUs (AMD EPYC, Intel Xeon).", "r²SCAN response to a field in VASP, with no result, 2 runs: 72 to 88 s each on 16 vCPUs (Intel Xeon)."]}